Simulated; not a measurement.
{"material": "amorphous SiO₂/largely crystalline HfO₂ with an oxide layer of 75% B and 25% Sn", "family": "dipole layers between amorphous silica and largely crystalline hafnia", "design": {"dopant": "Sn", "codopant": "B", "share": 75}, "added_cations_1e14_per_cm2": {"B": 5.44, "Sn": 1.81}, "method": "Learned potentials made this structure. NEP89 quenched the two films, and PET-MAD relaxed them, and then, with every mass set to 25 u, melted the middle of the stack at 5000 K, held it at 3200 K for 4.5 ps, cooled it to 1400 K in 9 ps and then to 100 K, and relaxed it. r²SCAN at 500 eV (PAW, Γ point, dipole correction) then relaxed it for up to 12 steps, towards 0.12 eV/Å. Atoms tagged 0 stayed where the potentials put them, and those tagged 2 moved as one body. The undoped stacks' and crystalline oxides' values were calculated beforehand in the DFT code, with the same PAW files. A threshold shift is the vacuum step of a blank, which is the same stack with a layer of HfO₂, less this stack's.", "check_against_measurements": "This method missed its check: for six elements, differences between mean shifts were 0.32 V off, where 0.25 was allowed and predicting no change gives 0.44. That supports a large change's direction, and not its size. The other quantities are unchecked. No measured shift was compared for B. No measured shift was compared for Sn.", "limits": "There is no silicon channel, gate metal or fixed charge, and the layer was put at the interface by hand. The potentials have no explicit long-range electrostatics. PET-MAD's energies favour large dipoles more than r²SCAN's do, so it probably exaggerates differences between layers. The slab's free faces can set its gap. The melt's height is fixed by an assumed volume for each oxide, which the added thickness mostly repeats.", "note": "This is one small glass. Its step scatters from glass to glass by 0.6 to 1.2 V, depending on the layer, so only the mean of many is a prediction. A state's shares are as the DFT code divides it among the atoms, and another division would give other shares.", "zero_of_the_shifts": "The blank only adds HfO₂ to HfO₂, which should shift nothing, yet its vacuum step lies 0.26 ± 0.05 V from that of the stack with no layer, for an unknown cause. So the zero of these shifts is unsure by about that much, and those from the blank were mostly more negative than the measured ones. This layer's mean shift is negative from the blank and positive from the stack with no layer, so the calculation doesn't show which way it moves a threshold.", "threshold_shift_of_all_cells_V": {"mean": -0.013, "standard_error": 0.08, "cells": 111, "mean_from_the_stack_with_no_layer": 0.24}, "r2SCAN": {"vacuum_step_hafnia_less_silica_eV": -0.816, "slab_gap_eV": 3.742, "highest_filled_state_shares": {"O": 0.95, "Si": 0.0, "Hf": 0.05, "Sn": 0.0, "B": 0.0}, "lowest_empty_state_shares": {"O": 0.57, "Si": 0.04, "Hf": 0.07, "Sn": 0.3, "B": 0.02}, "threshold_shift_V": -1.569, "largest_force_left_eV_per_angstrom": 0.076, "dopants": {"B": {"effective_coordination_number": 2.91, "oxygen_bond_angstrom": 1.365, "share_of_its_oxygens_on_Si": 0.29, "share_of_its_oxygens_on_Hf": 0.59}, "Sn": {"effective_coordination_number": 4.82, "oxygen_bond_angstrom": 2.017, "share_of_its_oxygens_on_Si": 0.4, "share_of_its_oxygens_on_Hf": 0.4}}, "Si_O_Si_bridges": 42, "oxygens_on_one_Si": 12, "O_O_bonds": 0}, "structure_from_the_learned_potentials": {"cell_angstrom": [10.5, 10.5, 29.0], "elements": "O Si Si Si O O O Si O O O Si Si O Si O Si Si Si O Si O O Si O O O Si Si O O O O O Si O O Si O O Si O O O O Si O O Si O O O O Si O Si O O O Si Si O O Si O O O O O O O O Hf O O Hf O O O O Hf O O Hf Hf O Hf O O O Hf O Hf O O O O O Hf O Hf O O O Hf O O Hf O O Hf Hf O O Hf O O O O Hf Hf O O O O Hf O Hf O O Hf O O O Hf O O O Hf O Hf O O Hf Sn B B O O O B Sn O O O O B O O O O B B O O", "tags": "111000111110010001101110010110011100010110000011001010110000011100100001212122111212211222111112212121112212111121222211221111222212112222221121111111111111111111111", "positions_angstrom": [[3.932, 2.361, 12.015], [3.848, 3.906, 11.517], [6.384, 7.367, 9.254], [1.159, 3.825, 6.039], [6.919, 7.622, 6.055], [6.469, 1.469, 6.276], [10.161, 3.991, 9.922], [9.376, 2.681, 10.47], [1.93, 3.586, 18.095], [7.837, 0.213, 11.306], [2.079, 8.406, 12.764], [8.874, 3.632, 6.365], [10.361, 4.846, 8.54], [10.421, 10.019, 13.027], [3.841, 4.795, 5.843], [1.033, 4.197, 7.626], [7.846, 0.888, 6.954], [7.265, 1.027, 10.025], [4.738, 9.946, 9.924], [4.77, 3.497, 5.444], [6.541, 5.571, 11.815], [10.058, 1.264, 10.064], [2.896, 8.774, 15.237], [8.081, 8.376, 6.939], [1.217, 0.791, 8.276], [6.803, 6.22, 10.333], [1.856, 8.238, 7.457], [3.039, 7.788, 13.943], [0.473, 0.02, 9.484], [8.982, 2.022, 6.658], [10.392, 9.069, 8.909], [5.121, 4.795, 11.955], [5.492, 8.514, 9.98], [2.522, 6.28, 14.216], [2.26, 1.358, 7.173], [3.602, 4.779, 7.442], [3.718, 9.927, 8.667], [9.973, 5.54, 14.999], [2.317, 4.683, 5.251], [7.784, 2.595, 10.099], [3.884, 0.797, 12.472], [7.567, 8.204, 8.498], [1.594, 2.268, 6.025], [10.159, 4.002, 5.413], [4.715, 6.122, 5.522], [6.066, 3.047, 6.327], [2.497, 4.565, 12.146], [5.675, 0.775, 9.874], [0.318, 7.854, 7.932], [0.245, 6.421, 8.706], [1.344, 10.068, 10.77], [8.157, 9.908, 6.398], [2.396, 0.444, 13.097], [4.162, 3.597, 8.385], [9.232, 2.671, 12.134], [1.939, 4.89, 13.646], [7.372, 3.883, 5.803], [3.384, 2.216, 7.986], [7.768, 0.681, 8.539], [3.17, 9.232, 7.29], [5.41, 7.195, 6.531], [3.859, 3.944, 9.909], [6.619, 6.767, 12.87], [1.381, 9.83, 12.376], [5.585, 6.609, 8.046], [2.811, 0.039, 6.397], [3.973, 10.181, 11.316], [9.612, 7.793, 6.812], [8.996, 4.578, 7.687], [4.389, 8.449, 6.599], [5.712, 3.369, 7.899], [4.605, 7.697, 13.583], [4.189, 0.105, 23.32], [0.33, 9.639, 16.264], [5.661, 0.106, 21.936], [3.28, 0.147, 19.634], [2.896, 8.863, 23.693], [8.181, 7.104, 21.741], [7.08, 2.118, 19.954], [6.62, 8.64, 19.859], [0.541, 1.884, 18.516], [8.184, 3.605, 21.742], [9.61, 8.12, 19.93], [4.189, 3.606, 23.323], [6.773, 5.358, 22.227], [6.123, 1.192, 16.525], [0.515, 5.168, 18.239], [5.656, 7.107, 21.933], [0.09, 1.855, 23.744], [0.089, 8.857, 23.746], [2.153, 10.436, 15.864], [9.09, 5.622, 18.615], [8.149, 3.833, 19.541], [4.169, 5.719, 19.362], [1.337, 7.118, 18.216], [2.935, 0.106, 21.735], [5.337, 8.854, 23.748], [5.34, 10.443, 18.84], [9.441, 3.605, 23.324], [2.547, 3.698, 14.586], [1.522, 5.36, 22.221], [1.863, 1.79, 20.102], [10.089, 3.428, 19.285], [4.873, 3.9, 18.276], [1.526, 1.858, 22.22], [0.405, 7.109, 21.931], [5.622, 3.829, 15.155], [6.776, 1.856, 22.228], [4.246, 1.941, 19.565], [10.222, 2.299, 16.761], [6.803, 5.004, 16.131], [8.028, 7.172, 19.41], [5.661, 3.607, 21.936], [7.065, 5.423, 20.163], [1.525, 8.858, 22.219], [0.41, 0.107, 21.93], [0.087, 5.357, 23.746], [5.334, 5.357, 23.749], [8.779, 8.244, 17.489], [3.19, 3.675, 19.604], [9.439, 7.106, 23.323], [8.187, 0.1, 21.743], [0.375, 5.265, 16.31], [1.219, 1.718, 15.085], [1.738, 5.341, 20.082], [5.939, 2.02, 18.318], [2.933, 3.608, 21.739], [9.444, 0.104, 23.322], [8.147, 5.358, 23.697], [8.15, 1.858, 23.698], [0.078, 8.95, 18.51], [2.893, 5.362, 23.692], [2.266, 0.262, 17.837], [7.241, 2.269, 13.289], [6.774, 8.856, 22.226], [2.929, 7.115, 21.737], [0.408, 3.608, 21.931], [2.897, 1.859, 23.692], [4.186, 7.108, 23.321], [5.337, 1.856, 23.749], [2.737, 7.177, 19.665], [1.757, 9.013, 20.007], [8.147, 8.855, 23.699], [9.155, 8.755, 15.577], [5.655, 1.928, 14.805], [5.775, 7.048, 13.934], [2.427, 2.457, 15.043], [3.458, 1.659, 15.458], [10.047, 0.271, 18.876], [9.351, 1.663, 14.661], [7.976, 3.208, 12.601], [8.682, 0.588, 13.103], [7.674, 4.462, 12.203], [0.324, 4.91, 13.731], [4.224, 8.622, 19.502], [6.043, 6.002, 17.821], [5.493, 9.196, 19.35], [7.31, 3.521, 17.723], [5.062, 0.568, 13.542], [7.983, 9.775, 14.408], [6.126, 6.664, 15.175], [10.326, 1.94, 15.486], [5.139, 5.262, 18.478], [8.527, 4.86, 15.208], [9.755, 7.128, 14.744]]}, "structure_after_r2SCAN": {"cell_angstrom": [10.5, 10.5, 29.0], "elements": "O Si Si Si O O O Si O O O Si Si O Si O Si Si Si O Si O O Si O O O Si Si O O O O O Si O O Si O O Si O O O O Si O O Si O O O O Si O Si O O O Si Si O O Si O O O O O O O O Hf O O Hf O O O O Hf O O Hf Hf O Hf O O O Hf O Hf O O O O O Hf O Hf O O O Hf O O Hf O O Hf Hf O O Hf O O O O Hf Hf O O O O Hf O Hf O O Hf O O O Hf O O O Hf O Hf O O Hf Sn B B O O O B Sn O O O O B O O O O B B O O", "tags": "111000111110010001101110010110011100010110000011001010110000011100100001212122111212211222111112212121112212111121222211221111222212112222221121111111111111111111111", "positions_angstrom": [[3.787, 2.478, 12.006], [3.849, 4.021, 11.5], [6.368, 7.398, 9.243], [1.159, 3.825, 6.039], [6.919, 7.622, 6.055], [6.469, 1.469, 6.276], [10.183, 4.004, 9.919], [9.372, 2.703, 10.426], [1.946, 4.19, 17.91], [7.796, 0.303, 11.29], [2.018, 8.512, 12.772], [8.874, 3.632, 6.365], [10.361, 4.846, 8.54], [10.382, 10.159, 13.023], [3.841, 4.795, 5.843], [1.033, 4.197, 7.626], [7.846, 0.888, 6.954], [7.238, 1.085, 9.995], [4.732, 9.988, 9.924], [4.77, 3.497, 5.444], [6.572, 5.642, 11.766], [10.032, 1.28, 10.032], [3.01, 9.017, 15.185], [8.081, 8.376, 6.939], [1.217, 0.791, 8.276], [6.813, 6.235, 10.271], [1.856, 8.238, 7.457], [3.092, 8.012, 13.906], [0.455, 0.032, 9.473], [8.982, 2.022, 6.658], [10.392, 9.069, 8.909], [5.209, 4.774, 11.923], [5.495, 8.557, 9.981], [2.636, 6.503, 14.235], [2.26, 1.358, 7.173], [3.602, 4.779, 7.442], [3.718, 9.927, 8.667], [9.966, 5.926, 14.829], [2.317, 4.683, 5.251], [7.781, 2.648, 10.056], [3.869, 0.913, 12.454], [7.567, 8.204, 8.498], [1.594, 2.268, 6.025], [10.159, 4.002, 5.413], [4.715, 6.122, 5.522], [6.066, 3.047, 6.327], [2.571, 4.819, 12.111], [5.651, 0.832, 9.83], [0.318, 7.854, 7.932], [0.245, 6.421, 8.706], [1.324, 10.137, 10.777], [8.157, 9.908, 6.398], [2.402, 0.503, 13.118], [4.162, 3.597, 8.385], [9.255, 2.75, 12.09], [1.984, 5.182, 13.597], [7.372, 3.883, 5.803], [3.384, 2.216, 7.986], [7.768, 0.681, 8.539], [3.17, 9.232, 7.29], [5.41, 7.195, 6.531], [3.856, 3.995, 9.894], [6.593, 6.899, 12.735], [1.34, 9.929, 12.381], [5.585, 6.609, 8.046], [2.811, 0.039, 6.397], [3.963, 10.286, 11.306], [9.612, 7.793, 6.812], [8.996, 4.578, 7.687], [4.389, 8.449, 6.599], [5.712, 3.369, 7.899], [4.609, 7.962, 13.367], [4.177, 0.726, 23.131], [0.413, 9.98, 16.102], [5.65, 0.727, 21.746], [3.272, 0.744, 19.457], [2.885, 9.483, 23.504], [8.17, 7.725, 21.552], [7.059, 2.719, 19.811], [6.608, 9.224, 19.666], [0.557, 2.475, 18.282], [8.173, 4.226, 21.553], [9.58, 8.756, 19.744], [4.178, 4.226, 23.134], [6.762, 5.979, 22.038], [6.186, 1.64, 16.433], [0.525, 5.758, 18.085], [5.645, 7.727, 21.744], [0.078, 2.476, 23.554], [0.078, 9.477, 23.557], [2.23, 10.716, 15.704], [9.118, 6.19, 18.51], [8.156, 4.432, 19.392], [4.155, 6.32, 19.09], [1.338, 7.703, 18.04], [2.924, 0.727, 21.546], [5.325, 9.475, 23.559], [5.328, 11.042, 18.701], [9.429, 4.226, 23.134], [2.532, 4.003, 14.563], [1.511, 5.98, 22.032], [1.852, 2.382, 19.887], [10.085, 3.976, 19.071], [4.88, 4.464, 18.063], [1.515, 2.478, 22.031], [0.394, 7.729, 21.741], [5.658, 4.152, 14.969], [6.765, 2.476, 22.039], [4.235, 2.541, 19.385], [10.331, 2.901, 16.482], [6.8, 5.368, 15.961], [8.022, 7.767, 19.206], [5.649, 4.227, 21.747], [7.047, 6.019, 19.974], [1.514, 9.479, 22.03], [0.398, 0.728, 21.741], [0.076, 5.978, 23.557], [5.323, 5.978, 23.56], [8.781, 8.702, 17.303], [3.198, 4.279, 19.408], [9.427, 7.727, 23.134], [8.176, 0.72, 21.554], [0.352, 5.796, 16.164], [1.254, 1.979, 14.902], [1.744, 5.943, 19.899], [5.947, 2.575, 18.18], [2.922, 4.229, 21.55], [9.432, 0.724, 23.133], [8.136, 5.979, 23.508], [8.138, 2.479, 23.509], [0.103, 9.525, 18.34], [2.882, 5.982, 23.503], [2.302, 0.744, 17.639], [7.255, 2.461, 13.23], [6.763, 9.477, 22.037], [2.918, 7.736, 21.548], [0.397, 4.229, 21.742], [2.886, 2.479, 23.503], [4.174, 7.728, 23.132], [5.326, 2.476, 23.56], [2.749, 7.771, 19.478], [1.741, 9.605, 19.826], [8.136, 9.476, 23.51], [9.207, 9.122, 15.412], [5.661, 2.228, 14.693], [5.766, 7.313, 13.765], [2.441, 2.736, 14.922], [3.502, 1.959, 15.292], [10.054, 0.864, 18.584], [9.377, 1.768, 14.63], [8.024, 3.363, 12.548], [8.643, 0.758, 13.05], [7.782, 4.618, 12.147], [0.366, 5.256, 13.612], [4.212, 9.213, 19.32], [6.098, 6.521, 17.605], [5.48, 9.785, 19.18], [7.342, 4.038, 17.569], [5.089, 0.789, 13.484], [7.856, 9.998, 14.318], [6.103, 7.034, 15.029], [10.381, 2.261, 15.32], [5.15, 5.833, 18.243], [8.532, 5.222, 15.039], [9.715, 7.494, 14.521]]}, "run_times": ["melt and quench of 2 cells with the learned potential PET-MAD, 64 runs (165 atoms): 3,891 to 7,274 s each on 4 vCPUs (AMD EPYC).", "r²SCAN relaxation, 127 runs (165 atoms): 132 to 909 s each on 16 vCPUs (AMD EPYC, Intel Xeon).", "HSE06 single point, 4 runs (165 atoms): 714 to 772 s each on 16 vCPUs (Intel Xeon)."]}